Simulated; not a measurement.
{"series": "Wurtzites with 4 Zn on cation sites and 4 Hf on cation sites, in a cell of 48 formula units, stress-free", "what_changes": "the host", "about": "These values are gathered from the members' own records, and the series may have further members that aren't given here. A pair of members is compared in the methods that have both. The methods disagree on it if two put it in opposite orders, each by more than any stated margin, and it's otherwise too close to tell if one is within that margin. Signs are counted likewise. A percentage is null where the mean size is within the margin. Agreement between methods doesn't show that they're right.", "quantities": [{"quantity": "the rock salt phase's energy over the wurtzite phase's, in meV per formula unit", "methods_and_checks": ["DFT, from structures that the learned potential PET-MAD proposed. Each semilocal functional has its own relaxations, and any other method is a single point on those of r²SCAN+rVV10. Rock salt's cations are always quasi-random. The nearest checks against measurements follow, for r²SCAN+rVV10. The dopant's share past which rock salt is lower than wurtzite, against where it first appears in films: 33% off on 4 values (mark 25%). This missed our marks. It's 49% against 35 to 40% in AlScN, 37% against 58% in ZnMgO, and 19% against 30% in AlCrN."], "members": [{"member": "AlN", "r²SCAN+rVV10": 285.4, "r²SCAN": 329.4, "PBEsol": 202.5, "LDA": 191.6, "HSE06": 283.2}, {"member": "GaN", "r²SCAN+rVV10": 689.6, "r²SCAN": 745.6, "PBEsol": 663.8, "LDA": 677.8, "HSE06": 748.8}, {"member": "Al0.75Sc0.25N", "r²SCAN+rVV10": 100.8, "r²SCAN": 148.4, "PBEsol": 34.2, "LDA": 13.6, "HSE06": 114.1}, {"member": "Al0.67Sc0.33N", "r²SCAN+rVV10": 49.7, "r²SCAN": 97.3, "PBEsol": -7.7, "LDA": -29.2, "HSE06": 67.6}], "agreement": {"margin": 2.0, "all methods": {"on_each_member's_sign": {"agree": 3, "disagree": 1}, "on_each_pair's_order": {"agree": 6, "disagree": 0}}, "r²SCAN against r²SCAN+rVV10": {"on_each_member's_sign": {"agree": 4, "disagree": 0}, "on_each_pair's_order": {"agree": 6, "disagree": 0}, "mean_difference": 48.8, "mean_absolute_difference_as_percent_of_the_mean_size": 17.3, "mean_absolute_difference_in_changes_between_members_as_percent_of_their_mean_size": 1.7}, "PBEsol against r²SCAN+rVV10": {"on_each_member's_sign": {"agree": 3, "disagree": 1}, "on_each_pair's_order": {"agree": 6, "disagree": 0}, "mean_difference": -58.2, "mean_absolute_difference_as_percent_of_the_mean_size": 20.7, "mean_absolute_difference_in_changes_between_members_as_percent_of_their_mean_size": 8.6}, "LDA against r²SCAN+rVV10": {"on_each_member's_sign": {"agree": 3, "disagree": 1}, "on_each_pair's_order": {"agree": 6, "disagree": 0}, "mean_difference": -67.9, "mean_absolute_difference_as_percent_of_the_mean_size": 24.1, "mean_absolute_difference_in_changes_between_members_as_percent_of_their_mean_size": 12.1}, "HSE06 against r²SCAN+rVV10": {"on_each_member's_sign": {"agree": 4, "disagree": 0}, "on_each_pair's_order": {"agree": 6, "disagree": 0}, "mean_difference": 22.0, "mean_absolute_difference_as_percent_of_the_mean_size": 8.2, "mean_absolute_difference_in_changes_between_members_as_percent_of_their_mean_size": 9.0}}}, {"quantity": "the wurtzite phase's gap, in eV", "methods_and_checks": ["DFT, from structures that the learned potential PET-MAD proposed. Each semilocal functional has its own relaxations, and any other method is a single point on those of r²SCAN+rVV10. The gap counts a defect's level. The nearest checks against measurements follow. The HSE06 gap, against AlScN, AlBN, AlYN and ZnMgO films: 12% off on 13 values (mark 10%); the changes are 39% off; 7 of 8 go the right way. This missed our marks."], "members": [{"member": "AlN", "r²SCAN+rVV10": 2.91, "r²SCAN": 2.94, "PBEsol": 2.51, "LDA": 2.49, "HSE06": 3.74}, {"member": "GaN", "r²SCAN+rVV10": 2.03, "r²SCAN": 2.03, "PBEsol": 1.58, "LDA": 1.79, "HSE06": 2.91}, {"member": "Al0.75Sc0.25N", "r²SCAN+rVV10": 2.5, "r²SCAN": 2.53, "PBEsol": 2.16, "LDA": 2.12, "HSE06": 3.35}, {"member": "Al0.67Sc0.33N", "r²SCAN+rVV10": 2.52, "r²SCAN": 2.55, "PBEsol": 2.16, "LDA": 2.07, "HSE06": 3.35}], "agreement": {"margin": 0.03, "all methods": {"on_each_member's_sign": {"agree": 4, "disagree": 0}, "on_each_pair's_order": {"agree": 5, "disagree": 0, "too_close_to_tell": 1}}, "r²SCAN against r²SCAN+rVV10": {"on_each_member's_sign": {"agree": 4, "disagree": 0}, "on_each_pair's_order": {"agree": 5, "disagree": 0, "too_close_to_tell": 1}, "mean_difference": 0.0225, "mean_absolute_difference_as_percent_of_the_mean_size": 0.9, "mean_absolute_difference_in_changes_between_members_as_percent_of_their_mean_size": 3.4}, "PBEsol against r²SCAN+rVV10": {"on_each_member's_sign": {"agree": 4, "disagree": 0}, "on_each_pair's_order": {"agree": 5, "disagree": 0, "too_close_to_tell": 1}, "mean_difference": -0.387, "mean_absolute_difference_as_percent_of_the_mean_size": 15.6, "mean_absolute_difference_in_changes_between_members_as_percent_of_their_mean_size": 13.9}, "LDA against r²SCAN+rVV10": {"on_each_member's_sign": {"agree": 4, "disagree": 0}, "on_each_pair's_order": {"agree": 5, "disagree": 0, "too_close_to_tell": 1}, "mean_difference": -0.372, "mean_absolute_difference_as_percent_of_the_mean_size": 15.0, "mean_absolute_difference_in_changes_between_members_as_percent_of_their_mean_size": 25.2}, "HSE06 against r²SCAN+rVV10": {"on_each_member's_sign": {"agree": 4, "disagree": 0}, "on_each_pair's_order": {"agree": 5, "disagree": 0, "too_close_to_tell": 1}, "mean_difference": 0.848, "mean_absolute_difference_as_percent_of_the_mean_size": 34.0, "mean_absolute_difference_in_changes_between_members_as_percent_of_their_mean_size": 6.4}}}, {"quantity": "the barrier to uniform reversal by the layered hexagonal structure, in meV per formula unit", "methods_and_checks": ["DFT, from structures that the learned potential PET-MAD proposed. Each semilocal functional has its own relaxations, and any other method is a single point on those of r²SCAN+rVV10. A barrier is its top over the starting state, so it leaves out the larger climb from any lower structure on the way. Barriers have no measured values. The nearest checks against measurements follow, for r²SCAN+rVV10. The steepest slope of a uniform reversal's energy against its polarisation, in stress-free cells, against alloy films' coercive fields: 4.0 times as large on 9 values (mark 50%). This missed our marks. In clamped AlScN it's 6 times. Films switch by nuclei and moving walls. That slope's relative changes, against those of coercive fields: the changes are 39% off; 12 of 14 go the right way. This met our marks."], "members": [{"member": "AlN", "r²SCAN+rVV10": 186.2, "r²SCAN": 196.1, "PBEsol": 154.7, "LDA": 153.4, "HSE06": 183.7}, {"member": "GaN", "r²SCAN+rVV10": 363.5, "r²SCAN": 370.0, "PBEsol": 344.7, "LDA": 358.3, "HSE06": 363.9}, {"member": "Al0.75Sc0.25N", "r²SCAN+rVV10": 77.8, "r²SCAN": 87.7, "PBEsol": 49.5, "LDA": 43.7, "HSE06": 75.9}, {"member": "Al0.67Sc0.33N", "r²SCAN+rVV10": 46.4, "r²SCAN": 56.3, "PBEsol": 20.8, "LDA": 14.4, "HSE06": 45.5}], "agreement": {"margin": 2.0, "all methods": {"on_each_member's_sign": {"agree": 4, "disagree": 0}, "on_each_pair's_order": {"agree": 6, "disagree": 0}}, "r²SCAN against r²SCAN+rVV10": {"on_each_member's_sign": {"agree": 4, "disagree": 0}, "on_each_pair's_order": {"agree": 6, "disagree": 0}, "mean_difference": 9.05, "mean_absolute_difference_as_percent_of_the_mean_size": 5.4, "mean_absolute_difference_in_changes_between_members_as_percent_of_their_mean_size": 1.0}, "PBEsol against r²SCAN+rVV10": {"on_each_member's_sign": {"agree": 4, "disagree": 0}, "on_each_pair's_order": {"agree": 6, "disagree": 0}, "mean_difference": -26.1, "mean_absolute_difference_as_percent_of_the_mean_size": 15.5, "mean_absolute_difference_in_changes_between_members_as_percent_of_their_mean_size": 3.9}, "LDA against r²SCAN+rVV10": {"on_each_member's_sign": {"agree": 4, "disagree": 0}, "on_each_pair's_order": {"agree": 6, "disagree": 0}, "mean_difference": -26.0, "mean_absolute_difference_as_percent_of_the_mean_size": 15.4, "mean_absolute_difference_in_changes_between_members_as_percent_of_their_mean_size": 8.3}, "HSE06 against r²SCAN+rVV10": {"on_each_member's_sign": {"agree": 4, "disagree": 0}, "on_each_pair's_order": {"agree": 6, "disagree": 0}, "mean_difference": -1.23, "mean_absolute_difference_as_percent_of_the_mean_size": 0.8, "mean_absolute_difference_in_changes_between_members_as_percent_of_their_mean_size": 0.9}}}, {"quantity": "the barrier on the lowest free path found, in meV per formula unit", "methods_and_checks": ["DFT, from structures that the learned potential PET-MAD proposed. Each semilocal functional has its own relaxations, and any other method is a single point on those of r²SCAN+rVV10. A barrier is its top over the starting state, so it leaves out the larger climb from any lower structure on the way. On a free path the rows of atoms needn't reverse in step, so its barrier depends on the cell's size. The main method is r²SCAN+rVV10. The other methods have only the saddle that is highest in the main one. Barriers have no measured values. The nearest checks against measurements follow, for r²SCAN+rVV10. The steepest slope of a uniform reversal's energy against its polarisation, in stress-free cells, against alloy films' coercive fields: 4.0 times as large on 9 values (mark 50%). This missed our marks. In clamped AlScN it's 6 times. Films switch by nuclei and moving walls. That slope's relative changes, against those of coercive fields: the changes are 39% off; 12 of 14 go the right way. This met our marks."], "members": [{"member": "AlN", "r²SCAN+rVV10": 83.5, "r²SCAN": 80.4, "PBEsol": 80.7, "LDA": 83.7, "HSE06": 79.6}, {"member": "GaN", "r²SCAN+rVV10": 102.5, "r²SCAN": 96.8, "PBEsol": 96.0, "LDA": 102.7, "HSE06": 93.0}, {"member": "Al0.75Sc0.25N", "note": "Its own record lists a doubt. In PBEsol and LDA no saddle was found near the free path's top, so it has no value there.", "r²SCAN+rVV10": 62.3, "r²SCAN": 60.4, "HSE06": 58.5}, {"member": "Al0.67Sc0.33N", "r²SCAN+rVV10": 38.4, "r²SCAN": 45.8, "PBEsol": 16.1, "LDA": 9.5, "HSE06": 37.2}], "agreement": {"margin": 2.0, "all methods": {"on_each_member's_sign": {"agree": 4, "disagree": 0}, "on_each_pair's_order": {"agree": 6, "disagree": 0}}, "r²SCAN against r²SCAN+rVV10": {"on_each_member's_sign": {"agree": 4, "disagree": 0}, "on_each_pair's_order": {"agree": 6, "disagree": 0}, "mean_difference": -0.825, "mean_absolute_difference_as_percent_of_the_mean_size": 6.3, "mean_absolute_difference_in_changes_between_members_as_percent_of_their_mean_size": 19.0}, "HSE06 against r²SCAN+rVV10": {"on_each_member's_sign": {"agree": 4, "disagree": 0}, "on_each_pair's_order": {"agree": 6, "disagree": 0}, "mean_difference": -4.6, "mean_absolute_difference_as_percent_of_the_mean_size": 6.4, "mean_absolute_difference_in_changes_between_members_as_percent_of_their_mean_size": 11.7}, "PBEsol against r²SCAN+rVV10": {"on_each_member's_sign": {"agree": 3, "disagree": 0}, "on_each_pair's_order": {"agree": 3, "disagree": 0}, "mean_difference": -10.5, "mean_absolute_difference_as_percent_of_the_mean_size": 14.1, "mean_absolute_difference_in_changes_between_members_as_percent_of_their_mean_size": 30.4}, "LDA against r²SCAN+rVV10": {"on_each_member's_sign": {"agree": 3, "disagree": 0}, "on_each_pair's_order": {"agree": 3, "disagree": 0}, "mean_difference": -9.5, "mean_absolute_difference_as_percent_of_the_mean_size": 13.1, "mean_absolute_difference_in_changes_between_members_as_percent_of_their_mean_size": 45.4}}}, {"quantity": "the polarisation that reverses by the layered hexagonal structure, in μC/cm²", "methods_and_checks": ["DFT, from structures that the learned potential PET-MAD proposed. Each semilocal functional has its own relaxations, and any other method is a single point on those of r²SCAN+rVV10. The nearest checks against measurements follow, for r²SCAN+rVV10. The polarisation, against the remanent one of AlScN, AlBN, AlYN, AlGdN, GaScN and ZnMgO films: 7% off on 15 values (mark 10%); the changes are 37% off; 6 of 6 go the right way. This met our marks."], "members": [{"member": "AlN", "r²SCAN+rVV10": 125.5, "r²SCAN": 125.4, "PBEsol": 124.4, "LDA": 126.3}, {"member": "GaN", "r²SCAN+rVV10": 127.5, "r²SCAN": 127.0, "PBEsol": 127.3, "LDA": 129.9}, {"member": "Al0.75Sc0.25N", "r²SCAN+rVV10": 108.5, "r²SCAN": 109.3, "PBEsol": 106.5, "LDA": 106.6}, {"member": "Al0.67Sc0.33N", "r²SCAN+rVV10": 95.7, "r²SCAN": 98.3, "PBEsol": 88.5, "LDA": 80.7}], "agreement": {"margin": 0.3, "all methods": {"on_each_member's_sign": {"agree": 4, "disagree": 0}, "on_each_pair's_order": {"agree": 6, "disagree": 0}}, "r²SCAN against r²SCAN+rVV10": {"on_each_member's_sign": {"agree": 4, "disagree": 0}, "on_each_pair's_order": {"agree": 6, "disagree": 0}, "mean_difference": 0.7, "mean_absolute_difference_as_percent_of_the_mean_size": 0.9, "mean_absolute_difference_in_changes_between_members_as_percent_of_their_mean_size": 9.1}, "PBEsol against r²SCAN+rVV10": {"on_each_member's_sign": {"agree": 4, "disagree": 0}, "on_each_pair's_order": {"agree": 6, "disagree": 0}, "mean_difference": -2.62, "mean_absolute_difference_as_percent_of_the_mean_size": 2.3, "mean_absolute_difference_in_changes_between_members_as_percent_of_their_mean_size": 19.5}, "LDA against r²SCAN+rVV10": {"on_each_member's_sign": {"agree": 4, "disagree": 0}, "on_each_pair's_order": {"agree": 6, "disagree": 0}, "mean_difference": -3.43, "mean_absolute_difference_as_percent_of_the_mean_size": 4.4, "mean_absolute_difference_in_changes_between_members_as_percent_of_their_mean_size": 48.8}}}]}